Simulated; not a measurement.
{"formula": "CsTlFe2Cl8", "space_group": "C2/m", "property": "orbital make-up of the electronic states", "method": {"name": "r²SCAN+U+rVV10 (U = 2.5 eV on Fe), with Löwdin's projections of the states", "program": "our DFT code", "known_error": "In our tests on eleven compounds of Cr to Ni, VASP's U, which acts on other orbitals than our DFT code's, gave the d states 1 to 9 points more of the valence edge, in one made the lowest empty state another band's, and moved the d states' centre up by up to 0.4 eV and the anion's p down by up to 0.6 in the five where those were compared, while another choice of orbitals often changes a share by 10 to 60% of itself."}, "notes": ["Our DFT code projects the states on free atoms' orbitals, made orthogonal by Löwdin's method, and our own script averages over energy, so counts and shares are approximate.", "A shell's centre is the mean energy of the middle 80% of its filled states, over all its element's atoms, and its marks are the means around their 10% and 90% points. Its count includes its share of the bonds, so a formally empty shell has one too.", "Energies are from the valence-band top, and states are counted down to −12 eV, or −17 for Cs 5p, Tl 6s, Tl 6p and Cl 3p. A shell may have gaps between its marks, so its centre is a mean and needn't be a level. Weight in a distant band can pull a mark far out, and the centre too.", "The U lowers the filled states of the shell that it acts on and raises the empty ones, so these figures depend on its size.", "The shares of the highest filled and the lowest empty state are means over any states that are degenerate with them. Those within 0.3 eV can differ, since a flatter band nearby can outweigh that state.", "The rest of the states lies in shells that aren't named, such as most elements' outer s, or in no orbital, as between the atoms. Most metals' empty p shells aren't projected on, so their neighbours' counts and shares take in part of that weight.", "The empty d shell of Cs isn't projected on, so the other atoms' shares take in part of that weight.", "These states are calculated without spin–orbit coupling, which would split Cs 5p and Tl 6p.", "The remaining notes are on the crystal's structure and ground state.", "In our tests on five chlorides and bromides, the gap in r²SCAN with a U was up to 1.5 eV too narrow.", "r²SCAN+U+rVV10 can choose the wrong magnetic order, or give one to a crystal that really has none."], "caution": "The crystal's structure or ground state is in some doubt; see the notes after the results.", "values": {"filled_shells": {"Cs 5p": {"electrons_per_atom": 6.0, "centre_eV": -6.11, "lower_mark_eV": -6.2, "upper_mark_eV": -5.8}, "Tl 6s": {"electrons_per_atom": 2.0, "centre_eV": -2.56, "lower_mark_eV": -4.0, "upper_mark_eV": -0.1}, "Tl 6p": {"electrons_per_atom": 0.7, "centre_eV": null, "lower_mark_eV": null, "upper_mark_eV": -1.0}, "Fe 3d": {"electrons_per_atom": 5.8, "centre_eV": -5.29, "lower_mark_eV": -6.1, "upper_mark_eV": -1.4}, "Cl 3p": {"electrons_per_atom": 5.5, "centre_eV": -1.51, "lower_mark_eV": -3.2, "upper_mark_eV": -0.5}}, "shares_within_0.3_eV_of_the_valence_band_top_percent": {"Cl 3p": 76, "Tl 6s": 18, "Fe 3d": 5, "the rest": 1}, "shares_within_0.3_eV_of_the_conduction_band_bottom_percent": {"Fe 3d": 78, "Cl 3p": 18, "Tl 6p": 1, "the rest": 3}, "shares_of_the_highest_filled_state_percent": {"Cl 3p": 77, "Tl 6s": 16, "Fe 3d": 5, "the rest": 1}, "shares_of_the_lowest_empty_state_percent": {"Fe 3d": 86, "Cl 3p": 10, "Tl 6p": 1, "the rest": 2}}, "structure": {"cell": {"a": 9.933, "b": 7.133, "c": 10.779, "beta": 93.33}, "sites": [["Cs", "2a", 0, 0, 0], ["Tl", "2c", 0, 0, 0.5], ["Fe", "4i", 0.4481, 0, 0.7368], ["Cl", "4i", 0.3258, 0, 0.5595], ["Cl", "4i", 0.3415, 0, 0.9114], ["Cl", "8j", 0.0813, 0.2514, 0.7395]], "relaxed_in": "r²SCAN+U+rVV10 (U = 2.5 eV on Fe)", "starting_structure": "a calculated one from the Alexandria database"}, "ground_state": {"method": "r²SCAN+U+rVV10", "program": "our DFT code", "energy_above_hull_meV_per_atom": 35, "magnetic_order": "antiferromagnetic"}, "notes_on_the_results": {"notes": ["Part of Tl 6p lies far down, among the s bands, which pull its lower mark down to −14.1 eV, and can pull its centre too, which comes out at −4.81 eV, so neither is given as a value.", "The highest energy at which Cs 5p holds most of the states is −6.08 eV, and the next band begins 0.05 eV above that.", "The remaining notes are on the crystal's structure and ground state.", "The crystal's relaxation moved far from the starting structure."]}, "run_times": {"this_property": ["Our DFT code, r²SCAN+U+rVV10 single point with density of states (24 atoms, 45 k-points, 300-point k-mesh for the density of states, spin-polarised): 3.3 min on 16 vCPUs (Intel Xeon)."]}}